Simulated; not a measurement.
{"formula": "ZnAlON", "space_group": "Pmc2_1", "property": "point defect", "of": {"defect": "O on N's site"}, "method": {"name": "r²SCAN supercell at one k-point, searched from several starting structures in PBEsol, relaxed in VASP, given its energies by single points in our DFT code, corrected for its size, and set against HSE06's band edges", "program": "VASP 6.6.1 for the supercells' structures, with our DFT code for their energies, our DFT code for the band edges and the permittivity, and pydefect 0.10.1 for the correction", "known_error": "This sort of defect wasn't checked systematically, but donors' levels deeper than 0.1 eV were 0.4 eV from measured ones on average, and anion vacancies' 0.6 eV; formation energies were 0.5 eV off for Schottky and Frenkel pairs, nearly all in halides, and a like calculation of neutral oxygen vacancies was 0.8 eV off. All those tests but the oxygen vacancies' had VASP's energies for the supercells, and not our DFT code's. The cells weren't relaxed again in our DFT code, which would usually change the energies only slightly."}, "notes": ["Charges from +1 to −1 were calculated, in a supercell of 64 atoms whose images lie 9.8 Å apart. There, at one mean-value k-point, away from Γ, VASP relaxed eleven defect structures with PBEsol, and then, with r²SCAN, the best at each charge that the defect held. A relaxation stops, often at its first step in the second functional, once it is predicted to gain under 4 meV more in the first or 8 meV in the second, and that gain is counted. One that runs out of steps may have up to 50 meV left. The size correction (after Kumagai and Oba) uses a static permittivity of 8.4 to 10.0 by axis.", "The remaining notes are on the crystal's structure and ground state.", "The gap of an oxide of Zn, Cd, In or tetravalent Sn in r²SCAN is often half the real one."], "caution": "Some of these results are doubtful; see the notes after them.", "structure": {"cell": {"a": 3.146, "b": 5.514, "c": 5.084}, "sites": [["Zn", "2a", 0, 0.1504, 0], ["Al", "2b", 0.5, 0.3352, 0.4872], ["O", "2b", 0.5, 0.3609, 0.8456], ["N", "2a", 0, 0.1899, 0.3849]], "relaxed_in": "r²SCAN", "starting_structure": "a calculated one from the Open Quantum Materials Database"}, "values": {"host_band_gap_eV": 3.44, "stable_charges": [1, 0], "transition_levels": [{"charges": "+1/0", "above_valence_band_eV": 3.4, "below_conduction_band_eV": 0.05, "kind": "shallow donor"}], "formation_energy_with_fermi_level_at_valence_band_top_eV": {"+1": -1.6, "0": 1.8}, "formation_energy_with_fermi_level_in_mid_gap_eV": 0.12, "growth_for_these_energies": {"chemical_potentials_from_elements_at_0_K_eV": {"O": -3.52, "N": -0.16}, "in_equilibrium_with": ["elemental Zn", "solid AlN from the Materials Project", "solid ZnAl₂O₄ from the Materials Project"]}}, "ground_state": {"method": "r²SCAN", "program": "our DFT code", "energy_above_hull_meV_per_atom": 0, "magnetic_order": "none"}, "notes_on_the_results": {"notes": ["Aligned by the mean electrostatic potential, HSE06's valence-band top lies 0.74 eV below r²SCAN's, and its conduction-band bottom 0.20 eV above r²SCAN's, whose gap is 2.50 eV with the supercell's settings. Unless it is said below, a deep level stays put while those edges move, so its depth changes by that edge's shift.", "The formation energies and levels are from single points in our DFT code with r²SCAN, at the same k-point, on the structures that VASP relaxed: the perfect cell's and the defect's at charges of +1 and −1. The elements' energies are our DFT code's too, as the chemical potentials are. The structures, the spins, the orbitals that decide which states count and the band masses are VASP's. So are r²SCAN's own gap and band edges above.", "The level (+1/0) is shallow: no deeper state of its electron was found by a search that began in PBEsol, and a hydrogen-like model with a calculated band mass of 0.28 free-electron masses binds it by roughly 0.047 eV.", "At a charge of +1, it has 2 Al at 1.84 Å and 2 Zn at 2.13 Å, where N had 2 Al at 1.84 Å and 2 Zn at 1.97 Å.", "By these energies the crystal can't form from N₂ and O₂ at 1000 K and 1 bar (−1.03 eV for N and −1.10 eV for O), so the growth that needs the least of those gases is taken, whether or not it is the best.", "At a charge of −1 the extra electrons spread widely from each of the search's usual starting structures that settled in PBEsol, whose conduction band lies too low. So four distorted starting structures were relaxed again at a k-point where that band lies 0.81 eV higher. The lowest structure that kept those electrons localised was relaxed in r²SCAN at the usual k-point, and kept them there too.", "With the Fermi level at the valence-band top, the formation energy is 6.57 eV at a charge of −1. By these runs that charge is never stable, and in a larger cell the defect may not keep it.", "With the Fermi level less than 1.60 eV above the valence-band top its energy is below zero, so it would form until it had pushed the Fermi level back.", "Only the nearest neighbours are listed, so longer bonds may be left out. HSE06 often makes so wide a gap too narrow, by a few tenths of an eV or, in the widest, by over 2 eV, so levels may lie further from one edge or both than is given, and one just inside the true gap may be missed. The edges' error also passes into the formation energies of charged states, and of those with a shallow or localised carrier."]}, "run_times": {"this_property": ["Our DFT code, r²SCAN single point (8 atoms, 108 k-points): 6 s on 4 vCPUs (AMD EPYC).", "Our DFT code, HSE06 single point with band energies (8 atoms, 108 k-points, bands at 4 k-points): 34 s on 16 vCPUs (AMD EPYC).", "Our DFT code, r²SCAN single point with band energies (8 atoms, 250 k-points, bands at 4 k-points): 9 s on 4 vCPUs (AMD EPYC).", "Our DFT code, r²SCAN DFPT Γ-point phonons, permittivity and Born charges with their ground state (8 atoms, 168 k-points, further k-points of its own for the field's response): 18 s on 16 vCPUs (AMD EPYC).", "pydefect, finite-size charge corrections, 11 runs: 2 to 3 s each on 4 vCPUs (AMD EPYC), summing to 26 s.", "Our DFT code, r²SCAN single point, 3 runs (64 atoms, 1 k-point): from 22 s to 35 s (both of those: charged cell) on 4 vCPUs (Intel Xeon), summing to 82 s.", "Its runs, timed or not, include those on the perfect crystal, and any on an element, but not those behind its hull of competing phases."]}}